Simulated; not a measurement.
{"formula": "Fe2PtAu", "space_group": "P4/mmm", "property": "magnetic ground state among collinear orders", "method": {"name": "r²SCAN", "program": "dft", "known_error": "On metals of V to Ni other than oxides and halides in our tests, it told rightly whether a magnet has a net moment or is an antiferromagnet in 82 of 96, made strong magnets' net moments 14% too large on average, and gave moments to 13 of 22 that have no magnetic order. Its competing phases and elements may have used any of our builds. Put on one zero, their energies agreed within 0.13 meV per atom in nine of ten, but about one magnetic run in fifty ended in another state."}, "notes": ["The moments are spins alone, and a site's is that within a sphere whose radius is about 0.4 of its atom's shortest bond.", "The values with spin–orbit coupling rest on a further run, with no atom moved and the spins started along c. All the others leave it out.", "Moments that are too large can reverse the polarisation's sign, as they do in iron.", "r²SCAN puts the magnetic metals Cr, Fe and Co too low in energy beside many of their compounds, so one that has been made can seem unstable, most of all where that element is among its competing phases.", "In our tests r²SCAN made most magnetic metals' net moments too large, a few by over half. A weak moment can be several times too large, and even a large one may not be real."], "caution": "Some of these results are doubtful; see the notes after them.", "structure": {"cell": {"a": 2.746, "c": 7.666}, "sites": [["Fe", "2g", 0, 0, 0.2399], ["Pt", "1c", 0.5, 0.5, 0], ["Au", "1d", 0.5, 0.5, 0.5]], "relaxed_in": "r²SCAN", "starting_structure": "a calculated one from the Alexandria database"}, "values": {"magnetic_order": "ferromagnetic", "kind_of_order_is_decided_in_this_method": true, "net_moment_μB_per_formula_unit": 6.63, "magnetisation_T": 1.34, "site_moments_μB": {"Fe": 3.23, "Pt": 0.39, "Au": 0.04}, "spin_polarisation_at_fermi_level_percent": -61, "with_spin_orbit": {"sizes_of_spin_moments_μB": {"Fe": 3.22, "Pt": 0.39}, "net_spin_moment_μB_per_formula_unit": 6.62}, "without_it_on_the_same_k_points": {"sizes_of_spin_moments_μB": {"Fe": 3.23, "Pt": 0.39}, "net_spin_moment_μB_per_formula_unit": 6.63}, "list_of_orders": [{"order": "parallel spins", "energy_meV_per_magnetic_atom": 0}, {"order": "spins opposed in none of the Fe–Fe pairs at 2.74 Å, none at 3.68 Å and all at 4.01 Å", "energy_meV_per_magnetic_atom": 9.7}, {"order": "spins opposed in none of the Fe–Fe pairs at 2.74 Å, all at 3.68 Å and none at 4.01 Å", "energy_meV_per_magnetic_atom": 45}, {"order": "spins opposed in none of the Fe–Fe pairs at 2.74 Å, all at 3.68 Å and all at 4.01 Å", "energy_meV_per_magnetic_atom": 63}, {"order": "spins opposed in all of the Fe–Fe pairs at 2.74 Å, all at 3.68 Å and all at 4.01 Å", "energy_meV_per_magnetic_atom": 243}]}, "ground_state": {"method": "r²SCAN", "program": "dft", "energy_above_hull_meV_per_atom": 69}, "notes_on_the_results": {"notes": ["By their coarse meshes of k-points, the list's energies can be several meV off.", "The polarisation is averaged over about 0.1 eV, and is negative since it favours the minority spin.", "This is the lowest state found from 15 collinear starts. The list's distances and energies, per Fe, are from rougher runs with fewer k-points, on the structure relaxed from parallel spins. With the full k-points, and relaxed only where that promised a gain, the best other state lies 12.1 meV per Fe higher. The best other state turns over less often than the simplest orders do, as with two layers up and two down, or unevenly, as with one spin in four. Against parallel spins, the lowest of the simplest lies at +53 meV per Fe with the full k-points. The list leaves out further states, from +67 up."]}}